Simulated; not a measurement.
{"formula": "KPaN2", "space_group": "R-3m", "property": "band gap", "method": {"name": "HSE06, without phonons or spin–orbit coupling, but for the values that name the coupling", "program": "dft", "known_error": "In our three tests on gaps that end in an empty f level, HSE06 without spin–orbit coupling lay 0 to 1.1 eV above the measured optical gap."}, "notes": ["HSE06's band edges were sought on its k-mesh, at points where the ground state's bands lie at or near their edges, and where its own levels pointed to a narrower gap. So a place that symmetry doesn't fix is usually taken from those bands, and is only rough.", "The change that spin–orbit coupling makes to the gap is from HSE06 made self-consistent with it.", "Coordinates of k are in the reciprocal axes of the conventional cell.", "The remaining notes are on the crystal's structure and ground state.", "Few compounds of Pa have been made, so a missing competing phase is likelier than usual."], "values": {"band_gap_eV": 3.34, "gap_type": "indirect", "valence_top_at": "zone-boundary point k = (0, 0.5, 1)", "conduction_bottom_at": "zone-boundary point k = (0, 0, 1.5)", "least_direct_gap_eV": 3.65, "least_direct_gap_at": "near k = (0.31, 0.34, 1)", "band_gap_with_spin_orbit_eV": 2.97, "least_direct_gap_with_spin_orbit_eV": 3.43}, "structure": {"cell": {"a": 3.598, "c": 19.159}, "sites": [["K", "3a", 0, 0, 0], ["Pa", "3b", 0, 0, 0.5], ["N", "6c", 0, 0, 0.2204]], "relaxed_in": "r²SCAN", "starting_structure": "a calculated one from the Alexandria database"}, "ground_state": {"method": "r²SCAN", "program": "dft", "energy_above_hull_meV_per_atom": 0, "band_gap_eV": 2.13, "band_gap_with_spin_orbit_eV": 1.8, "magnetic_order": "none"}, "run_times": {"this_property": ["HSE06 single point with band energies, 2 runs (4 atoms): 6 s (50 k-points, bands at 2 k-points) and 27 s (196 k-points, bands at 7 k-points) on 16 vCPUs (AMD EPYC).", "HSE06+SOC single point with band energies (4 atoms, 50 k-points, bands at 2 k-points): 51 s on 16 vCPUs (Intel Xeon).", "Together these used 22 vCPU-minutes."]}}